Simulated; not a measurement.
{"formula": "CeRu2Si2", "space_group": "I4/mmm", "property": "optical response and colour of a metal", "method": {"name": "r²SCAN", "program": "dft", "known_error": "In our tests on 21 metals, its reflectance near 633 nm missed the measured one by 4 percentage points in the median, but by 19 to 28 in copper, TiN and AuAl₂, and in an earlier test by 38 in VN."}, "notes": ["The spectrum is that of independent particles, without local fields or spin–orbit coupling. The free electrons' damping isn't calculated, but taken as 0.1 eV. The transitions between bands are smeared by 0.1 eV, and their lifetimes, which would smooth peaks and dips, are left out.", "A reflectance is a flat surface's at normal incidence, and the colour is that of its mirror reflection in daylight. They and ε are means over polarisations. The film is free-standing and has that mean ε, and the sunlight is AM1.5G. The sphere is far smaller than the wavelength, and a value for a range is a mean over photon energy. The dip is the lowest clear local minimum from 390 to 750 nm, and its place is only rough.", "These are the figures of the magnetic order that is given, and can change much with that order. The plasma energy and colour can be far off if the moments are false. Correlation, which makes the electrons of a narrow f band heavier, is left out, so the real plasma energies are probably lower. r²SCAN misplaces the f levels of Ce, so the transitions from or to them are unreliable.", "The lowest plasmon is taken as the first energy at which ε₁ rises through zero with an ε₂ under 2, or under 5 if that zero is sharp. The strongest peak of energy loss can lie far higher. Over 8 eV ε₁ often grazes zero, so the plasmon can be many eV wide, and another zero could have counted. Its energy hasn't been tested against measurement.", "The remaining notes are on the crystal's structure and ground state.", "r²SCAN leaves the 4f electron of trivalent Ce at the Fermi level, which can make an insulator a metal. A partly filled 4f shell has several states in r²SCAN, and a calculation can end in one that is up to 0.1 eV per atom above the lowest.", "r²SCAN can give a metal moments that are too large, or that the real one lacks, and can choose the wrong order."], "structure": {"cell": {"a": 4.201, "c": 9.72}, "sites": [["Ce", "2a", 0, 0, 0], ["Ru", "4d", 0, 0.5, 0.25], ["Si", "4e", 0, 0, 0.3644]], "relaxed_in": "r²SCAN", "starting_structure": "a measured one from the Crystallography Open Database"}, "values": {"unscreened_plasma_energy_of_free_electrons_eV": 3.29, "least_unscreened_plasma_energy_over_polarisations_eV": 2.7, "polarisation_of_plasmon_and_onset": "along c", "lowest_plasmon_eV": 16.5, "interband_onset_eV": null, "reflectance_percent": {"450 nm": 45, "550 nm": 52, "633 nm": 48, "650 nm": 48}, "permittivity_at_633_nm": {"ε1": 6.1, "ε2": 17}, "dip_in_reflectance": {"wavelength_nm": 650, "reflectance_percent": 48}, "interband_ε2": {"0.5 eV": 50, "0.75 eV": 36, "1 eV": 38, "1.25 eV": 21, "1.5 eV": 18, "2 eV": 18, "3 eV": 11, "5 eV": 10}, "colour_CIELAB": {"L*": 77, "a*": -5, "b*": 5, "C*": 7}, "sunlight_absorbed_by_an_opaque_piece_percent": 47, "daylight_through_a_10_nm_film_percent": 24, "width_of_hyperbolic_range_eV": 0.0, "absorption_of_a_small_sphere_in_water_um2_per_um3": {"400 to 700 nm": 16, "700 to 1350 nm": 5.9}, "mean_interband_ε2_from_800_to_2500_nm": 31}, "ground_state": {"method": "r²SCAN", "program": "dft", "energy_above_hull_meV_per_atom": 0, "magnetic_order": "ferromagnetic"}, "notes_on_the_results": {"notes": ["The free electrons' plasma energy is 3.29 eV (2.7 across c and 4.2 along c). The plasmon is given for light polarised along c, where the crystal conducts best. That polarisation's ε₁ first rises through zero at 1.64 eV, but with an ε₂ of 19 that is too damped to count as a plasmon. The lowest zero that is sharp, or has little loss, is the plasmon at 16.50 eV.", "Up to 8 eV, the mean ε₂ of the transitions between bands has local peaks of 54 at 0.4 eV and 11 at 4.8 eV. For light polarised along c, the ε₂ of the transitions between bands is already over 1 at 0.3 eV, the lowest energy that is looked at, so no onset is given. A clear window, in which it stays under 1 just above the plasmon, is looked for only where the plasmon lies under 5 eV.", "At 633 nm, by axis, ε is 9.6 + 18i across c and −0.88 + 17i along c. Depending on the polarisation, it reflects 47% across c and 52% along c, a contrast of 5 points.", "Between 0.5 and 5 eV, a small sphere of it in water absorbs with its most prominent peak at 3.84 eV, where its cross-section for each volume is 37 μm² per μm³ and ε is 0.05 + 7.8i for the polarisation that absorbs most. The sphere's plasmon needs ε₁ near −3.5 and a small ε₂.", "From 1.70 eV to 2.83 eV, ε₁ is negative for one polarisation and positive for another, and that is the widest of several such stretches. But to count as hyperbolic it has to be larger in size than ε₂ in both, and no such range is 0.05 eV wide. Within that stretch it comes nearest at 2.29 eV, where ε is 3.9 + 21i across c and −2.9 + 16i along c."]}, "run_times": {"this_property": ["r²SCAN single point with independent-particle optics (5 atoms, 12×12×12 k-mesh, 48 empty bands, spin-polarised): 10 min on 4 vCPUs (AMD EPYC)."]}}